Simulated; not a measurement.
{"formula": "BaSrZn2F8", "space_group": "I-4", "property": "large polarons", "method": {"name": "r²SCAN, by Fröhlich's model and Feynman's solution of it, from the band masses, the Born charges and the vibrations at Γ", "program": "dft", "known_error": "In our tests on six simple semiconductors and halides, the electrons' coupling lay within 20% of the value that follows from measurements in five (listed by Devreese, arXiv:cond-mat/0004497) and was half of it in CuCl (whose measured phonon we took from memory), and holes, edges of d or f bands and compounds of Pb, Bi or Po weren't tested."}, "notes": ["Masses are in electron masses, at the polar phonons' energy from each band edge, and α is the Fröhlich coupling. The model leaves out short-range forces, which can trap a carrier whatever its α.", "The remaining notes are on the crystal's structure and ground state.", "The gap of a halide in r²SCAN is typically 25 to 35% too narrow, by our tests."], "caution": "Some of these results are doubtful; see the notes after them.", "values": {"electron_frohlich_coupling": 5.69, "electron_polaron_binding_meV": null, "electron_polaron_mass_m_e": null, "hole_frohlich_coupling": 14.6, "hole_polaron_binding_meV": null, "hole_polaron_mass_m_e": null, "mean_longitudinal_polar_phonon_meV": 33}, "structure": {"cell": {"a": 5.549, "c": 12.07}, "sites": [["Ba", "2a", 0, 0, 0], ["Sr", "2c", 0, 0.5, 0.25], ["Zn", "2b", 0, 0, 0.5], ["Zn", "2d", 0, 0.5, 0.75], ["F", "8g", 0.1422, 0.2528, 0.4136], ["F", "8g", 0.1651, 0.751, 0.828]], "relaxed_in": "r²SCAN", "starting_structure": "a calculated one from the Alexandria database"}, "ground_state": {"method": "r²SCAN", "program": "dft", "energy_above_hull_meV_per_atom": 45, "magnetic_order": "none"}, "notes_on_the_results": {"notes": ["ε∞ is 2.23 and ε₀ is 11.3, and 1/ε∞ − 1/ε₀, as a mean over directions, is 0.357. The longitudinal polar modes that screen most lie between 13 and 62 meV. One mean stands for them only roughly.", "Electrons, at Γ: the conductivity mass is 0.56, and α uses ⟨√m⟩² = 0.56. Summed over the polar modes, α is 5.69, and with a mean phonon of 33 meV the length √(ħ/2mω) is 14.3 Å. The polaron is bound by 209 meV, and its mass is 3.1. The polaron's binding and mass count as no value, since so strongly coupled a carrier may well trap itself and hop, which a large polaron's model doesn't describe.", "Holes, at Γ: the conductivity mass is 3.5, and α uses ⟨√m⟩² = 3.6. Summed over the polar modes, α is 14.57, and with a mean phonon of 33 meV the length √(ħ/2mω) is 5.7 Å. The polaron is bound by 835 meV, and its mass is 2900. The polaron's binding and mass count as no value, since so strongly coupled a carrier may well trap itself and hop, which a large polaron's model doesn't describe."]}, "run_times": {"this_property": ["r²SCAN DFPT Γ-point phonons, permittivity and Born charges with their ground state (12 atoms, 4×4×4 k-mesh, further k-points of its own for the field's response): 33 s on 16 vCPUs (Intel Xeon).", "r²SCAN single point with band energies (12 atoms, 4×4×4 k-mesh, bands at 49 k-points): 25 s on 4 vCPUs (Intel Xeon).", "Together these used 10 vCPU-minutes."]}}